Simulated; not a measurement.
{"formula": "K3La3PaS8", "space_group": "R-3m", "property": "electric field gradients and quadrupole couplings", "method": {"name": "r²SCAN+rVV10", "program": "dft", "known_error": "In our tests on 74 crystals, none a known magnet or with a U, 83 quadrupole couplings lay typically 10% from the measured ones, but small ones can be far off, and in four salts with nearly degenerate d orbitals Fe's Mössbauer splittings were mostly 1.6 to 3 times too large."}, "notes": ["The gradients are for atoms at rest. Vzz is the tensor's principal value of largest size. A coupling is the size of eQVzz/h, for the isotope's tabulated quadrupole moment Q (Stone, IAEA, INDC(NDS)-0833, 2021). A site's number counts its element's sites in the structure's order.", "Spin–orbit coupling is left out, which can move the gradients at and beside Pa. In our tests it moved some heavy elements' by next to nothing, and Bi's in Bi₂Se₃ by over half.", "The gradients are those of the magnetic state, whose order, uneven filling of the orbitals or slight distortion can give a site a gradient or an asymmetry that the structure's symmetry forbids. Where it makes a site's atoms differ, the largest is given. An NQR line leaves out the hyperfine field of that order, which would split it.", "The remaining notes are on the crystal's structure and ground state.", "Few compounds of Pa have been made, so a missing competing phase is likelier than usual.", "A partly filled 5f shell has several states in r²SCAN, and a calculation can end in one that is up to 0.1 eV per atom above the lowest, with another gap and another ranking of the magnetic orders.", "r²SCAN puts the filled 5f levels of protactinium too high and the empty ones too low, so the real gap may be much wider than r²SCAN's.", "With spin–orbit coupling a gap in r²SCAN+rVV10 is usually too narrow, so it needn't be nearer the real one than the gap without.", "r²SCAN+rVV10 can choose the wrong magnetic order, or give one to a crystal that really has none."], "caution": "Some of these results are doubtful; see the notes after them.", "values": {"sites": {"K": {"Vzz_1e21_V_per_m2": -1.24, "asymmetry": 0.06, "isotope": "39K", "quadrupole_coupling_size_MHz": 1.8, "highest_NQR_line_MHz": 0.903}, "La": {"Vzz_1e21_V_per_m2": 7.81, "asymmetry": 0.25, "Vzz_axis": "at 72° to its shortest bond (to S)", "isotope": "139La", "quadrupole_coupling_size_MHz": 38.9, "highest_NQR_line_MHz": 8.28}, "Pa": {"Vzz_1e21_V_per_m2": null}, "S1": {"Vzz_1e21_V_per_m2": 0.89, "asymmetry": 0.0, "isotope": "33S", "quadrupole_coupling_size_MHz": 1.5, "highest_NQR_line_MHz": 0.749}, "S2": {"Vzz_1e21_V_per_m2": 0.64, "asymmetry": 0.9, "isotope": "33S", "quadrupole_coupling_size_MHz": 1.08, "highest_NQR_line_MHz": 0.608}}}, "structure": {"cell": {"a": 8.465, "c": 21.909}, "sites": [["K", "9d", 0.5, 0, 0.5], ["La", "9e", 0.5, 0, 0], ["Pa", "3a", 0, 0, 0], ["S", "6c", 0, 0, 0.263], ["S", "18h", 0.1584, 0.8416, 0.0673]], "relaxed_in": "r²SCAN+rVV10", "starting_structure": "a calculated one from the Alexandria database"}, "ground_state": {"method": "r²SCAN+rVV10", "program": "dft", "energy_above_hull_meV_per_atom": 36, "magnetic_order": "ferromagnetic", "kind_of_order_is_decided_in_this_method": false}, "notes_on_the_results": {"notes": ["In 10²¹ V/m², Vzz comes out as +14.9 (asymmetry 0.00) at Pa. That isn't given as a value, since the f shell may be partly filled, and this calculation can't be relied on for which of its orbitals are filled.", "Where the asymmetry is near 1, Vzz's sign and axis say little.", "The remaining notes are on the crystal's structure and ground state.", "The ground state's moments on protactinium are the spins alone, without the orbital moments that spin–orbit coupling brings. The real moments on protactinium, and their order, may be quite different, or they may vanish.", "The magnetic order is undecided, since the lowest states are too close to rank with confidence. The spins lie 8.5 Å or more apart and hardly couple, so they would be paramagnetic at all but the lowest temperatures.", "The gap depends on the order: in r²SCAN+rVV10 and on the same k-points, another state, with opposed spins and no net moment, has a gap that is 0.06 eV wider."]}, "run_times": {"this_property": ["r²SCAN+rVV10 single point with electric field gradients (15 atoms, 128 k-points, spin-polarised): 62 s on 16 vCPUs (Intel Xeon)."]}}